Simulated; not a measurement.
{"step": "MoF* → Mo* + F*", "face": "β-Mo₂N(001)", "about": "Part of a network of reactions for the thermal atomic layer deposition of Mo2N on itself. The slab was cut from the crystal at rev-vdW-DF2's lattice (a = 4.244, c = 7.987 Å), and is 10.3 Å thick, with its lowest 67% of atoms held and Mo and N outermost. In rev-vdW-DF2 it had the lowest surface energy of 12 endings with the film's own formula, of 8 low-index faces that aren't polar, each in its smallest cell. In rev-vdW-DF2's tests of this slab with Cl, CO and an adatom, a finer k-mesh than the energies' moved an energy of adsorption by up to 0.03 eV (1.3%), a wider cell (where the site was the same) by 0.01 eV (0.4%), and more held layers by 0.01 eV (0.6%), where the percentages are of those energies' mean size. In rev-vdW-DF2 3.5% of the bulk crystal's phonon modes are imaginary, down to 125i cm⁻¹, so it may distort, though this slab didn't. By that functional's static energies this ending would take up more N wherever the film is stable, so a lone fragment here binds to a face that would probably be partly covered. Vibrations are taken on a rigid slab, so by the reduced mass the stretch of a bond to one of its N, other than H's, can be a quarter or more too low. The film is taken to be this form of the crystal, though it may grow in another, or be amorphous.", "method": "Plane-wave PAW DFT in our DFT code. rev-vdW-DF2 made the structures and vibrations, from starts that learned potentials proposed, and r²SCAN+rVV10, optB88-vdW and RPBE are single points on those structures. optB88-vdW is close kin to rev-vdW-DF2, so their agreement shows little, and RPBE has no dispersion, so it binds large fragments too weakly. A star marks what is adsorbed. Each fragment is alone in its cell on a clean face, where a film that grows is crowded and rough. Energies are electronic, with no zero-point energy unless they say so. The slab is Mo72N36, with its lowest 72 atoms held, in a cell of 1.08 nm² by 25 Å, with a dipole correction. Its k-mesh is 2×2 shifted for structures and 3×3 shifted for energies, which are extrapolated from a Gaussian smearing of 0.2 eV. Each energy had a search for lower electronic states. rev-vdW-DF2's also tested for a magnet, and the other methods have spin only where it found one. Wavenumbers are with the slab held still, so by the reduced mass the stretch of a bond to one of its atoms is too low, by up to about half where that atom is much the lighter. Reactants and products are each at their lowest found, and apart, from runs that aren't among those timed here. Atoms count as bonded within 1.22 times the sum of their covalent radii plus 0.1 Å, and hollows of different stacking aren't told apart.", "search": "The learned potential PET-MAD began 18 scans and 40 guesses with the bonds half made, and refined the lowest, which it also tried at 24 other places. Another learned potential climbed from 32 copies of the lowest tops. DFT tried 3 of the lowest paths, and a lower one may exist. Moves between sites and conformers are taken to be faster than the step. One calculator jumped between all these structures, which is the likely cause of any warning on its trajectory's energy.", "known_errors": ["Against 15 barriers of small molecules on Ru, Rh, Ir and NiAl, derived from measurements (three are those of functionals that match molecular beams, one of them RPBE), the mean absolute error was 0.41 eV (46% of the mean size) in rev-vdW-DF2, 0.50 (55%) in r²SCAN+rVV10, 0.35 (39%) in optB88-vdW and 0.16 (18%) in RPBE. On average rev-vdW-DF2 put the 7 from the gas 0.56 eV (77%) too low, the 5 splittings on the surface 0.29 eV (31%) too low and the 3 recombinations 0.28 eV (22%) too high. In rev-vdW-DF2, 29 differences between them of over 0.2 eV (0.87 on average) were 58% off, and 86% had the right sign. So rev-vdW-DF2 missed our pass mark (0.2 eV and 25%, with differences under 50% off and 85% right in sign). RPBE met it. Trends between faces are barely tested. No measured case had a halogen, a precursor or a large ligand, or was on Mo or a silicide.", "In all 26 whole reactions that were checked against tabulated enthalpies (of metal halides, carbonyls and RuO₄), all four methods put the way from the gaseous precursor to the film too far uphill, by a mean 1.6 to 1.9 eV a molecule (47% to 57% of the mean size). Their spread doesn't show this error, and how it's shared among the steps is unknown.", "A random 162 steps were searched again on PET-MAD alone, about three times as hard and from another seed. In rev-vdW-DF2 its top was over 0.1 eV lower (about 14% of a typical barrier) in 24, and that much higher in 11. Only 10 of the lower ones were converged saddles that lead to the products, and those were at most 0.5 eV lower.", "As a test of the program alone, VASP made r²SCAN+rVV10 single points on the same structures for 1099 steps of smaller fragments without spin. Its barriers differed from our DFT code's by a mean 0.004 eV (0.6% of their mean size), and by at most 0.03."], "outcome": "The top is a saddle that was converged on DFT's forces, with a negative curvature along its mode. DFT relaxations from its two sides gave the structures before and after it. Those could stop at 0.05 eV/Å, so either may be a shelf and no true minimum.", "top_above_the_reactants_eV": {"rev-vdW-DF2": 1.07, "r²SCAN+rVV10": 1.08, "optB88-vdW": 1.04, "RPBE": 1.29, "range": "0.25 eV, 22% of their mean size (0.04 eV without RPBE)"}, "reaction_energy_eV": {"rev-vdW-DF2": 0.73, "r²SCAN+rVV10": 0.77, "optB88-vdW": 0.68, "RPBE": 0.84, "range": "0.16 eV, 21% of their mean size (0.09 eV without RPBE)", "signs": "agree"}, "rates": {"about": "By transition-state theory, at kT/h over the highest in free energy of the top and the two sides, with no tunnelling, diffusion or count of equivalent paths. Where two fragments meet, a constant is per site, and is to be multiplied by both coverages. The adsorbate's atoms vibrate harmonically on a rigid slab, with imaginary modes and those under 50 cm⁻¹ raised to that, which understates the entropy of what is loosely bound.", "°C": [200, 300, 400], "forward": {"rev-vdW-DF2_zero_point_change_to_the_top_eV": -0.02, "rev-vdW-DF2_prefactor_over_the_top_at_300_°C_per_s": "2.2e+12", "log10_rate_constant_per_s": {"rev-vdW-DF2": [1.1, 3.1, 4.5], "r²SCAN+rVV10": [1.0, 3.0, 4.4], "optB88-vdW": [1.5, 3.4, 4.7], "RPBE": [-1.3, 1.1, 2.8], "range": [2.8, 2.3, 1.9], "range_without_RPBE": [0.5, 0.4, 0.3]}}, "backward": {"rev-vdW-DF2_zero_point_change_to_the_top_eV": -0.01, "rev-vdW-DF2_prefactor_over_the_top_at_300_°C_per_s": "2.2e+12", "log10_rate_constant_per_s": {"rev-vdW-DF2": [8.8, 9.4, 9.9], "r²SCAN+rVV10": [9.2, 9.7, 10.1], "optB88-vdW": [8.7, 9.3, 9.8], "RPBE": [7.7, 8.5, 9.1], "range": [1.5, 1.2, 1.0], "range_without_RPBE": [0.5, 0.4, 0.3]}}}, "in_rev-vdW-DF2": {"apart": {"MoF*": "Mo to 5 Mo", "Mo*": "Mo to 5 Mo", "F*": "F to 1 Mo"}, "along_the_path": {"before": {"eV_against_the_top_on_the_structures_mesh": -0.53, "parting_Mo1–F2_Å": 2.08, "bonded": "Mo to 5 Mo; F to 1 Mo"}, "top": {"eV_against_the_top_on_the_structures_mesh": 0.0, "parting_Mo1–F2_Å": 3.32, "bonded": "Mo to 5 Mo; F to 1 Mo"}, "after": {"eV_against_the_top_on_the_structures_mesh": -0.03, "parting_Mo1–F2_Å": 3.56, "bonded": "Mo to 5 Mo; F to 2 Mo"}}, "at_the_top": {"bonds_to_the_slab_Å": {"Mo1–Mo(s)": [2.44, 2.49, 2.58, 2.64, 3.2], "F2–Mo(s)": [2.04]}, "bader_charge_e": -0.74, "bader_charges_e": {"Mo1": -0.02, "F2": -0.72}, "work_function_eV": {"clean": 4.15, "with_it": 4.14}, "d_band_centre_of_the_bonded_atoms_when_clean_eV": -0.33, "largest_move_of_a_slab_atom_Å": 0.21, "wavenumbers_cm-1": "56i 86 116 144 176 411", "structure_Å": "Mo1 0.00 0.00 1.14; F2 2.53 -2.12 1.46; Mo(s) -0.12 -0.06 -2.06; Mo(s) -1.62 -1.55 -0.25; Mo(s) 1.40 1.43 -0.25; Mo(s) -1.54 1.39 -0.23; Mo(s) 1.43 -1.68 -0.19"}}, "run_times": ["a search for a fragment's poses with the learned potential PET-MAD (110 atoms): 256 s on 16 vCPUs (Intel Xeon).", "a search for a step's saddles with the learned potential PET-MAD (110 atoms): 1,199 s on 16 vCPUs (AMD EPYC).", "rev-vdW-DF2 search for a saddle and its ends in our DFT code, with the learned potential PET-MAD choosing the steps, 2 runs (110 atoms): 559 to 1,499 s each on 16 vCPUs (AMD EPYC, Intel Xeon).", "rev-vdW-DF2 relaxation of a slab in our DFT code (108 atoms): 56 s on 16 vCPUs (AMD EPYC).", "rev-vdW-DF2 single point on a slab in our DFT code, with a search for lower electronic states, 3 runs (108 to 110 atoms): 35 to 473 s each on 16 vCPUs (AMD EPYC, Intel Xeon).", "r²SCAN+rVV10 single point on a slab in our DFT code, with a search for lower electronic states, 2 runs (108 to 110 atoms): 332 to 717 s each on 16 vCPUs (Intel Xeon).", "optB88-vdW single point on a slab in our DFT code, with a search for lower electronic states, 2 runs (108 to 110 atoms): 104 to 247 s each on 16 vCPUs (Intel Xeon).", "RPBE single point on a slab in our DFT code, with a search for lower electronic states, 2 runs (108 to 110 atoms): 40 to 180 s each on 16 vCPUs (AMD EPYC, Intel Xeon).", "searches for saddles and their ends with a learned potential, and not DFT (110 atoms): 18 s on one shared H100.", "rev-vdW-DF2 force constants of an adsorbate by finite differences in our DFT code (110 atoms): 263 s on 16 vCPUs (AMD EPYC)."]}